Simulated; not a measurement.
{"formula": "DyAl3Cl12", "space_group": "P3_112", "property": "relaxed structure and formation energy", "method": {"name": "r²SCAN+rVV10", "program": "our DFT code", "known_error": "On crystals of molecules or chains in our tests, it missed measured formation enthalpies by 0.07 eV per atom and volumes by 3% on average. Its competing phases and elements may have used any of our builds. Put on one zero, their energies agreed within 0.13 meV per atom in nine of ten, but about one magnetic run in fifty ended in another state."}, "notes": ["The hull is built from a list of measured and predicted phases of these elements, in the same method. Most of those were relaxed by a learned potential and then loosely by DFT, which in a few left the potential's cell as it was.", "A label such as Al1 counts that element's sites, in the structure's order.", "The formation energy is relative to hcp Dy (taken without spin, though weak 5d moments would lower that metal by about 20 meV per atom in r²SCAN with 4f frozen), fcc Al and Cl₂ molecules.", "Our list of phases has no other structure of this formula, so none was compared.", "Dy is calculated as trivalent, with its 4f electrons held in the core, so their moment and levels are left out. Its PAW file is pslibrary's, regenerated with an added f projector that was set by agreement with VASP.", "Holding 4f in the core leaves false steps in formation energy from one lanthanide to the next. The energy above the hull mostly cancels these steps. A frozen 4f shell overstates the lanthanides' contraction. In our r²SCAN tests against measured cells, insulators' volumes were typically 2% too large with Pr or Nd and 1 to 2% too small with Dy to Tm, against 0.5% too large with Y, La or Lu.", "The gap in r²SCAN+rVV10 is usually too narrow, but the 4f levels that are left out, above all Pr's and Tb's, can really lie inside a wide gap, and make the real one narrower still."], "structure": {"cell": {"a": 10.331, "c": 15.305}, "sites": [["Dy", "3a", 0.1689, 0.8311, "1/3"], ["Al", "3b", 0.9286, 0.0714, "5/6"], ["Al", "6c", 0.0305, 0.4434, 0.2653], ["Cl", "6c", 0.0092, 0.1754, 0.5147], ["Cl", "6c", 0.0208, 0.4775, 0.6087], ["Cl", "6c", 0.1589, 0.3401, 0.2846], ["Cl", "6c", 0.1616, 0.5028, 0.8041], ["Cl", "6c", 0.2796, 0.1297, 0.3849], ["Cl", "6c", 0.5007, 0.1808, 0.8753]], "relaxed_in": "r²SCAN+rVV10", "before_relaxation": {"source": "a measured one from the Crystallography Open Database", "space_group": "P3_112", "cell": {"a": 10.492, "c": 15.636}, "sites": [["Dy", "3a", 0.1641, 0.8359, "1/3"], ["Al", "3b", 0.9352, 0.0648, "5/6"], ["Al", "6c", 0.0303, 0.4538, 0.2692], ["Cl", "6c", 0.0027, 0.1702, 0.5166], ["Cl", "6c", 0.0137, 0.4625, 0.6114], ["Cl", "6c", 0.1536, 0.3534, 0.2871], ["Cl", "6c", 0.1616, 0.4965, 0.798], ["Cl", "6c", 0.2612, 0.1267, 0.3872], ["Cl", "6c", 0.5034, 0.1716, 0.8771]]}}, "values": {"formation_energy_eV_per_atom": -2.032, "energy_above_hull_meV_per_atom": 39, "band_gap_eV": 4.73, "gap_is_direct": true, "least_direct_gap_eV": 4.73, "density_g_per_cm3": 2.36, "volume_Å3_per_atom": 29.47, "magnetic_order_without_4f_moments": "none", "dimensions_of_bonding": 1, "is_polar": false, "nearest_neighbours_Å": {"Al–Cl": 2.09, "Dy–Cl": 2.72}, "neighbours": {"Dy": "8 Cl at 2.72 to 2.86 Å [DyCl₈ square antiprism]", "Al1 and Al2": "4 Cl at 2.09 to 2.21 Å [AlCl₄ tetrahedron, angles 96 to 119°]", "Cl1, Cl2, Cl4 and Cl5": "1 Al at 2.14 to 2.21 Å and 1 Dy at 2.72 to 2.86 Å", "Cl3 and Cl6": "1 Al at 2.09 to 2.10 Å"}, "shortest_distances_of_other_pairs_Å": {"Dy–Al": 3.66}, "lowest_mixture_of_other_formulas": [{"formula": "AlCl3", "space_group": "C2/m", "share_of_atoms": 0.75, "formation_energy_eV_per_atom": -1.856, "structure_is_from": "the Materials Project"}, {"formula": "DyCl3", "space_group": "Cmcm", "share_of_atoms": 0.25, "formation_energy_eV_per_atom": -2.717, "structure_is_from": "the Materials Project"}], "energy_above_that_mixture_meV_per_atom": 39}, "measured": ["Measured at an unlisted temperature: a = 10.492 Å and c = 15.636 Å (Hake and Urland, Zeitschrift für anorganische und allgemeine Chemie 586, 99, 1990; COD 1540049). The relaxed volume is 5.1% smaller. In the measured cell, the relaxed fractional coordinates put every atom within 0.19 Å of its measured place.", "Measured: volume 31.05 Å³/atom (diffraction)."], "notes_on_the_results": {"notes": ["DFT reaches this structure both by itself and after a learned potential has taken the relaxation's first steps. No distortion of lower symmetry was looked for, except any that an order of spins or orbitals brings, so the crystal may be unstable against one.", "Its volume ends 5% smaller than in the measured structure from which it began. The calculation leaves out thermal and zero-point expansion.", "Through its 8 Cl, Dy shares edges with 4 Al. Through its 4 Cl, Al1 shares edges with 2 Dy. Through its 4 Cl, Al2 shares an edge with 1 Dy.", "The strongest bonds, judged by their lengths, form chains, and the shortest contact between those is Cl–Cl at 3.37 Å.", "The relaxed crystal is itself among the listed phases, one from the Materials Project, and the Materials Project or the COD lists a sample in its space group.", "No moments survive from a start with parallel spins.", "The band gap is direct, at Γ."]}, "run_times": {"relaxation_and_ground_state": ["The learned potential PET-OMat, first guess at the structure, which DFT may not use (48 atoms): 24 s on 4 vCPUs (AMD EPYC).", "Our DFT code, r²SCAN+rVV10 single point, 2 runs (48 atoms, 12 k-points, spin-polarised): 24 to 28 s each on 16 vCPUs (AMD EPYC).", "Our DFT code, r²SCAN+rVV10 relaxation, 3 runs (48 atoms): from 23 s (2×2×2 k-mesh, 6 steps) to 39 s (12 k-points, 8 steps) on 16 vCPUs (AMD EPYC), summing to 93 s.", "Our DFT code, r²SCAN+rVV10 single point with band energies, 2 runs (48 atoms, 12 k-points): 24 s (bands at 3 k-points) and 28 s (bands at 18 k-points) on 16 vCPUs.", "Together these used 54 vCPU-minutes."]}}